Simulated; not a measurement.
{"formula": "Na2CaPuBr8", "space_group": "P2/m", "property": "magnetic ordering temperature, exchange couplings and magnons", "method": {"name": "r²SCAN+U (U = 1 eV on Pu) fit to collinear orders' energies, with a classical Monte Carlo", "program": "The DFT code and UppASD 6.0.2", "known_error": "Our tests had too few crystals with such spins to give its error."}, "notes": ["These values belong to the calculated collinear order, which may well not be the real one, and another order would have others.", "The couplings are from the energies of collinear orders, with the relaxed crystal held. 14 runs were made, in cells of up to 24 atoms. The k-meshes have 24 to 30 points. The order's distortion, which is averaged out of the structure, is left out of these runs too. It lowers the calculated order, so the model can understate that order's stability and its ordering temperature.", "The Curie–Weiss temperature is much rougher than an ordering temperature, and can have the wrong sign where couplings compete.", "With the same couplings, quantum spins S would have mean-field and Curie–Weiss temperatures (S + 1)/S times as large as these classical ones.", "With a U the couplings and magnons may still be too strong. Classical spins order too low, which can hide that in the temperature.", "The remaining notes are on the crystal's structure and ground state.", "r²SCAN+U can choose the wrong magnetic order, or give one to a crystal that really has none."], "caution": "Some of these results are doubtful; see the notes after them.", "structure": {"cell": {"a": 6.6, "b": 8.703, "c": 6.983, "beta": 92.86}, "sites": [["Na", "2i", 0, 0.2373, 0], ["Ca", "1g", 0.5, 0, 0.5], ["Pu", "1h", 0.5, 0.5, 0.5], ["Br", "2m", 0.2378, 0, 0.1748], ["Br", "2n", 0.2453, 0.5, 0.1748], ["Br", "4o", 0.2723, 0.2648, 0.6531]], "relaxed_in": "r²SCAN+U (U = 1 eV on Pu)", "starting_structure": "a calculated one from the Alexandria database"}, "values": {"curie_temperature_K": null}, "ground_state": {"method": "r²SCAN+U", "program": "dft", "energy_above_hull_meV_per_atom": 37, "magnetic_order": "ferromagnetic", "kind_of_order_is_decided_in_this_method": false}, "notes_on_the_results": {"notes": ["Because of the f moments of Pu, none of the figures below is given as a value.", "They are fitted to E = −Σ J e·e over pairs of unit vectors, so a positive J favours parallel spins. There are 4 couplings, out to 9.4 Å, which take in those of longer bonds. The fit misses the energies by 0.01 meV per spin, where those energies span 0.28 meV per spin. The spins are Pu 4.0 μB, by the orders' net moments. Spin–orbit coupling is left out, and the functional describes the f moments of Pu badly, so what follows may be far from the truth.", "The chief couplings in meV, each with the first atom's number of such neighbours: Pu–Pu +0.04 (2 at 6.60 Å), +0.07 (2 at 6.98 Å), +0.04 (2 at 8.70 Å), +0.02 (2 at 9.37 Å).", "All of one atom's couplings add up to: Pu +0.32 meV.", "In the model this order is stable against every small turn, so no spiral, canting or other order lies lower.", "In a classical Monte Carlo (UppASD) it orders at 0.89 K, against 1.2 K in mean field. The Curie–Weiss temperature is +1.2 K for these classical spins.", "Magnons, by UppASD's linear spin-wave theory without anisotropy: their band is 0.28 meV wide, and the stiffness D of ħω = Dq² is 1.5 meV Å², the geometric mean of three principal values that run from 1.1 to 2.1. That is an exchange stiffness A of 0.01 pJ/m.", "The remaining notes are on the crystal's structure and ground state.", "The ground state's moments on plutonium are the spins alone, without the orbital moments that spin–orbit coupling brings. The real moments on plutonium, and their order, may be quite different, or they may vanish.", "The magnetic order is undecided, since the lowest states are too close to rank with confidence.", "An order of the f orbitals strains the crystal by up to 0.7% and shifts atoms by up to 0.04 Å, which is averaged out in the structure that is given."]}, "run_times": {"this_property": ["r²SCAN+U single point, 14 runs (24 atoms, spin-polarised): from 28 s (3×3×3 k-mesh) to 3.0 min (30 k-points) on 16 vCPUs, summing to 22 min.", "UppASD, classical Heisenberg Monte Carlo temperature scan with the model's ground state and spin waves (1 spin and 4 couplings per cell, supercells of some thousands of spins): 20 s on 16 vCPUs (AMD EPYC).", "Together these used 5.9 vCPU-hours."]}}